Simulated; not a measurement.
{"formula": "In3Ga2F9", "space_group": "R-3c", "property": "dielectric response", "method": {"name": "r²SCAN perturbation theory, at 0 K", "program": "dft", "known_error": "In our tests against measurements, in r²SCAN, electronic permittivities of main-group and closed-shell compounds were typically 4% too high (65 crystals)."}, "notes": ["The indices and the reflectance, at normal incidence, hold well below the gap and above the vibrations, and the polarisability is by Clausius and Mossotti's relation. A single permittivity is a mean over directions, and the single index and the reflectance follow from the mean electronic permittivity. The principal indices are listed lowest first, and the birefringence is their spread.", "Tensors have x along a and y in the plane of a and b, and a Born tensor is that of the atom at its site's listed position, with a row for each direction of the field. An element's sites are numbered in the structure's order.", "The listed frequencies are harmonic, at Γ and transverse, with each degenerate set given once, and a negative one is imaginary. Stability away from Γ wasn't calculated.", "The remaining notes are on the crystal's structure and ground state.", "The gap of a halide in r²SCAN is typically 25 to 35% too narrow, by our tests."], "structure": {"cell": {"a": 10.556, "c": 14.336}, "sites": [["In", "18e", 0.3772, 0, 0.25], ["Ga", "12c", 0, 0, 0.1531], ["F", "18e", 0.8652, 0, 0.25], ["F", "36f", 0.0165, 0.1603, 0.0912]], "relaxed_in": "r²SCAN", "starting_structure": "a calculated one from the Alexandria database"}, "values": {"static_permittivity": null, "electronic_permittivity": 3.16, "ionic_permittivity": null, "refractive_index": 1.78, "principal_refractive_indices": [1.749, 1.792, 1.792], "birefringence": 0.043, "reflectance_below_the_gap": 0.078, "electronic_polarisability_Å3_per_formula_unit": 23.1, "static_permittivity_tensor": null, "electronic_permittivity_tensor": [[3.21, 0, 0], [0, 3.21, 0], [0, 0, 3.06]], "born_charges_e": [{"site": "In", "mean": 1.88, "tensor": [[2.08, 0, 0], [0, 1.99, 0], [0, -0.03, 1.56]]}, {"site": "Ga", "mean": 3.19, "tensor": [[3.2, 0.07, 0], [-0.07, 3.2, 0], [0, 0, 3.17]]}, {"site": "F1", "mean": -1.29, "tensor": [[-1.35, 0, 0], [0, -0.97, -0.08], [0, -0.04, -1.56]]}, {"site": "F2", "mean": -1.36, "tensor": [[-1.43, -0.26, -0.09], [-0.31, -1.58, 0.24], [-0.11, 0.29, -1.06]]}], "infrared_active_frequencies_cm-1": [-36, 24, 48, 62, 77, 91, 112, 140, 156, 170, 204, 215, 225, 284, 319, 355, 380, 504, 511, 526], "permittivity_that_each_adds": null, "other_optical_frequencies_cm-1": [-19, 35, 36, 46, 47, 58, 64, 73, 87, 95, 105, 113, 130, 148, 157, 176, 179, 185, 205, 207, 259, 272, 296, 303, 312, 353, 384, 483, 484, 499, 503, 526, 548, 552], "highest_polar_longitudinal_frequency_cm-1": 546}, "ground_state": {"method": "r²SCAN", "program": "dft", "energy_above_hull_meV_per_atom": 67, "magnetic_order": "none"}, "notes_on_the_results": {"notes": ["The static permittivity is too unsure to count as a result. A vibration at Γ is imaginary, at 36i cm⁻¹, so in r²SCAN the crystal would distort, unless zero-point motion or heat holds it. The ions' response holds only at a minimum. Moving the atoms along the vibration at 36i cm⁻¹ would lower the space group to R3c. From the electrons and the real vibrations alone, the static permittivity would be 24.3 in the plane of a and b and 8.95 along c, with a mean of 19.2. That leaves out a polar vibration that came out imaginary or at zero, so a real crystal's value may be far higher for a field along that vibration's dipole.", "The lowest optical vibration's kinetic energy is 59% In, 20% Ga and 20% F, and the highest one's 86% F and 14% Ga.", "By site, the lowest vibration's kinetic energy is 59% In, 20% Ga and 13% F2.", "The structure's symmetry forbids piezoelectricity."]}, "run_times": {"this_property": ["r²SCAN DFPT Γ-point phonons, permittivity and Born charges with their ground state (28 atoms, 3×3×3 k-mesh, further k-points of its own for the field's response): 57 s on 16 vCPUs (AMD EPYC)."]}}